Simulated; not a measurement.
{"formula": "Ca3RuN3", "space_group": "P6_3/m", "property": "altermagnetism and spin splitting", "method": {"name": "r²SCAN", "program": "dft", "known_error": "Its classing of a given order agreed with a second analysis for all 137 antiferromagnets in our tests, so it is as sure as the calculated order and structure."}, "notes": ["The remaining notes are on the crystal's structure and ground state.", "r²SCAN can give a metal moments that are too large, or that the real one lacks, and can choose the wrong order."], "caution": "The crystal's structure or ground state is in some doubt; see the notes after the results.", "structure": {"cell": {"a": 7.323, "c": 4.96}, "sites": [["Ca", "6h", 0.36, 0.097, 0.25], ["Ru", "2c", "1/3", "2/3", 0.25], ["N", "6h", 0.104, 0.7126, 0.25]], "relaxed_in": "r²SCAN", "starting_structure": "a calculated one, made by putting other elements into a structure from the Materials Project or the Crystallography Open Database and relaxing it with the learned potential PET-OMat"}, "values": {"is_altermagnet": false, "largest_spin_moment_within_a_sphere_μB": 0.53}, "ground_state": {"method": "r²SCAN", "program": "dft", "energy_above_hull_meV_per_atom": 63, "magnetic_order": "antiferromagnetic"}, "notes_on_the_results": {"notes": ["In the calculated order, spins are opposed in 2/3 of the Ru–Ru pairs at 4.90 Å and in none at 4.96 Å. The real crystal's pattern can be another.", "It isn't an altermagnet, since a translation takes one spin's atoms to the other's, which makes the two spins' bands the same at every k-point. None of the orders that were searched is one.", "The remaining notes are on the crystal's structure and ground state.", "The crystal lies 63 meV per atom above another structure of this formula, one from Alexandria in space group Cmcm.", "In its magnetic order, a distortion strains the crystal by up to 0.4% and shifts atoms by up to 0.07 Å, which is averaged out in the structure that is given.", "The ground state leaves out spin–orbit coupling, which is strong on Ru, and can change or remove the moments, and with them the order and any gap."]}}